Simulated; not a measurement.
{"material": "CdI₂ on Cu₂WS₄", "family": "stacked monolayers of unlike semiconductors", "design": {"first": "Cu2WS4", "second": "CdI2"}, "what": "The band offsets of one monolayer on another. The barrier for an electron is the second sheet's conduction edge less the first's, and for a hole the first's valence edge less the second's. Where a sheet's two faces are of different elements, the one named last faces the other sheet. A polar sheet's free structure may be given either way up. No sheet's stability was tested. Structures are Cartesian, in Å.", "method": "The programs are VASP 6.6.1 (our patched build r9) and our DFT code, both without spin polarisation. Each free sheet is relaxed in r²SCAN+rVV10 in VASP, within its structure type, after a rough relaxation in PBEsol. Its band edges against the vacuum are from HSE06 in VASP, plus a shift by spin–orbit coupling. Its r²SCAN edges, which are given for comparison, are also VASP's, without the coupling. For Cu₂WS₄, the spin–orbit shift is from r²SCAN in VASP. For CdI₂, the spin–orbit shift is from r²SCAN in VASP. A slightly strained common cell gives the spacing, the binding and the dipole that joining makes, which is added to the offsets. The stack is relaxed in r²SCAN+rVV10 in VASP, with no dipole correction, and then in our DFT code, with a dipole correction, to forces of 0.03 eV/Å. Its binding and dipole are from single points in r²SCAN+rVV10 in our DFT code, with a dipole correction and without spin–orbit coupling. The common cell stands for a twisted or incommensurate stack, on which the spacing and binding depend. The sheets' mixing of states and screening of each other are left out, as are excitons, and an alloy is one ordered cell. The check against measurements used only VASP, with spin–orbit shifts from r²SCAN, so the steps in our DFT code are untested against measurement.", "check_against_measurements": {"summary": "No barrier for electrons was scored against a measurement in this family. Five between dichalcogenides of Mo, W or Pt were missed by 0.07 eV on average (Baranowski 2017, Li 2021, Catanzaro 2023, Zhao 2024, Zhang 2025). The one that was found for another sheet, from MoS₂ into BN, is converted from two measurements for holes that disagree (Xing 2020, Huberich 2026), and the calculation is 1.3 eV under their mean. The barrier for holes failed its check, mostly through doubtful measurements that it missed by up to 2.8 eV, as from WSe₂ into SnS₂ (Zribi 2019). It was 0.4 to 0.5 eV too small into BN from three dichalcogenides (Ulstrup 2019, Sushko 2020, Magorrian 2022), and 0.4 too large from MoSe₂ into PbI₂ (Xiao 2020). From WS₂ into GaS it is 0.97 eV, against 0.58 for stoichiometric GaS and 0.92 for a sulphur-poor film (Lu 2021). The least change below is a guess from those misses. No binding energy was checked.", "properties": {"barrier for electrons": {"bar": "unchecked", "least_change_taken_as_resolved": "0.6 eV"}}, "failed": {"barrier for holes": "an error in a change of 1.12 eV, against a bar of 0.35 and 1.07 for predicting no change, mostly through three doubtful measurements among nine"}}, "caution": "Some of these results are doubtful; see the notes after them.", "first": {"name": "Cu2WS4", "formula": "Cu2WS4", "structure_type": "tetrahedra that share edges", "edges_against_the_facing_vacuum_eV": {"r2SCAN": {"valence": -5.864, "conduction": -4.085}, "HSE06": {"valence": -6.38, "conduction": -3.859}, "HSE06_with_spin_orbit_shift": {"valence": -6.376, "conduction": -3.891}}, "edges_in_this_cell's_zone": ["0.82 Å⁻¹ from Γ", "0.06 Å⁻¹ from Γ"], "gap_eV": 2.485, "least_direct_gap_eV": 2.894, "vacuum_rise_from_far_to_facing_side_eV": 0.0, "before_relaxing": {"symbols": ["Cu", "S", "S", "W", "S", "S", "Cu"], "cell": [[5.444, 0.0, 0.0], [0.0, 5.444, 0.0], [0.0, 0.0, 16.394408]], "positions": [[2.722, 0.0, 8.197204], [1.296216, 1.296216, 7.0], [4.147784, 1.296216, 9.394408], [0.0, 0.0, 8.197204], [1.296216, 4.147784, 9.394408], [4.147784, 4.147784, 7.0], [0.0, 2.722, 8.197204]]}, "relaxed": {"symbols": ["Cu", "S", "S", "W", "S", "S", "Cu"], "cell": [[5.394878, 0.0, 0.0], [0.0, 5.394878, 0.0], [0.0, 0.0, 16.58232]], "positions": [[2.697439, 0.0, 8.29116], [1.288428, 1.288428, 7.0], [4.10645, 1.288428, 9.58232], [0.0, 0.0, 8.29116], [1.288428, 4.10645, 9.58232], [4.10645, 4.10645, 7.0], [0.0, 2.697439, 8.29116]]}}, "second": {"name": "CdI2", "formula": "CdI2", "structure_type": "octahedra, like CdI₂", "edges_against_the_facing_vacuum_eV": {"r2SCAN": {"valence": -6.634, "conduction": -3.728}, "HSE06": {"valence": -6.962, "conduction": -3.538}, "HSE06_with_spin_orbit_shift": {"valence": -6.631, "conduction": -3.515}}, "edges_in_this_cell's_zone": ["Γ", "M"], "gap_eV": 3.116, "least_direct_gap_eV": 3.469, "vacuum_rise_from_far_to_facing_side_eV": 0.0, "before_relaxing": {"symbols": ["I", "Cd", "I"], "cell": [[4.0469, 0.0, 0.0], [-2.02345, 3.504718, 0.0], [0.0, 0.0, 17.193598]], "positions": [[0.0, 2.336479, 7.0], [0.0, 0.0, 8.596799], [2.02345, 1.168239, 10.193598]]}, "relaxed": {"symbols": ["I", "Cd", "I"], "cell": [[4.252142, 0.0, 0.0], [-2.126071, 3.682463, 0.0], [0.0, 0.0, 17.452875]], "positions": [[-0.0, 2.454975, 7.0], [-0.0, 0.0, 8.726437], [2.126071, 1.227488, 10.452875]]}}, "alignment": "type I, with both carriers lowest in Cu₂WS₄", "barriers_from_first_into_second_eV": {"electron": 0.327, "hole": 0.304}, "stack": {"principal_strains": [[0.012, -0.0074], [0.0075, -0.0116]], "spacing_A": 3.384, "rigid_binding_meV_per_A2": 10.86, "rise_of_second_sheet_by_the_dipole_eV": -0.049, "before_relaxing": {"symbols": ["Cu", "S", "S", "W", "S", "S", "Cu", "Cu", "S", "S", "W", "S", "S", "Cu", "Cu", "S", "S", "W", "S", "S", "Cu", "Cu", "S", "S", "W", "S", "S", "Cu", "Cu", "S", "S", "W", "S", "S", "Cu", "Cu", "S", "S", "W", "S", "S", "Cu", "Cu", "S", "S", "W", "S", "S", "Cu", "Cu", "S", "S", "W", "S", "S", "Cu", "I", "Cd", "I", "I", "Cd", "I", "I", "Cd", "I", "I", "Cd", "I", "I", "Cd", "I", "I", "Cd", "I", "I", "Cd", "I", "I", "Cd", "I", "I", "Cd", "I", "I", "Cd", "I", "I", "Cd", "I", "I", "Cd", "I", "I", "Cd", "I", "I", "Cd", "I", "I", "Cd", "I"], "cell": [[15.29521, 0.0, 0.0], [0.295529, 15.292355, 0.0], [0.0, 0.0, 23.572195]], "positions": [[2.022725, 5.734633, 8.29116], [1.974199, 7.646178, 7.0], [3.932975, 5.649182, 9.58232], [0.147764, 7.646178, 8.29116], [4.01016, 9.643173, 9.58232], [5.968936, 7.646178, 7.0], [2.096607, 9.557722, 8.29116], [5.92041, 9.557722, 8.29116], [5.871883, 11.469266, 7.0], [7.830659, 9.472271, 9.58232], [4.045449, 11.469266, 8.29116], [7.907844, 13.466262, 9.58232], [9.866621, 11.469266, 7.0], [5.994292, 13.380811, 8.29116], [2.170489, 13.380811, 8.29116], [1.826434, -0.0, 7.0], [4.080739, 13.295359, 9.58232], [0.0, 0.0, 8.29116], [3.862395, 1.996996, 9.58232], [5.821171, -0.0, 7.0], [1.948842, 1.911544, 8.29116], [5.772645, 1.911544, 8.29116], [5.724119, 3.823089, 7.0], [7.682895, 1.826093, 9.58232], [3.897685, 3.823089, 8.29116], [7.76008, 5.820084, 9.58232], [9.718856, 3.823089, 7.0], [5.846527, 5.734633, 8.29116], [9.67033, 5.734633, 8.29116], [9.621804, 7.646178, 7.0], [11.58058, 5.649182, 9.58232], [7.79537, 7.646178, 8.29116], [11.657765, 9.643173, 9.58232], [13.616541, 7.646178, 7.0], [9.744212, 9.557722, 8.29116], [13.568015, 9.557722, 8.29116], [13.519489, 11.469266, 7.0], [0.183054, 9.472271, 9.58232], [11.693055, 11.469266, 8.29116], [0.260239, 13.466262, 9.58232], [2.219015, 11.469266, 7.0], [13.641897, 13.380811, 8.29116], [9.818094, 13.380811, 8.29116], [9.474039, -0.0, 7.0], [11.728344, 13.295359, 9.58232], [7.647605, -0.0, 8.29116], [11.51, 1.996996, 9.58232], [13.468776, -0.0, 7.0], [9.596448, 1.911544, 8.29116], [13.42025, 1.911544, 8.29116], [13.371724, 3.823089, 7.0], [0.03529, 1.826093, 9.58232], [11.54529, 3.823089, 8.29116], [0.112475, 5.820084, 9.58232], [2.071251, 3.823089, 7.0], [13.494132, 5.734633, 8.29116], [13.069947, 9.685243, 16.572195], [14.802251, 11.384394, 14.845758], [12.43613, 12.064054, 13.11932], [11.971458, 5.607282, 16.572195], [13.703763, 7.306432, 14.845758], [11.337642, 7.986092, 13.11932], [10.87297, 1.529321, 16.572195], [12.605274, 3.228471, 14.845758], [10.239154, 3.908131, 13.11932], [10.070011, 12.743714, 16.572195], [11.802315, 14.442865, 14.845758], [9.436194, 15.122525, 13.11932], [8.971522, 8.665753, 16.572195], [10.703826, 10.364903, 14.845758], [8.337706, 11.044563, 13.11932], [7.873034, 4.587792, 16.572195], [9.605338, 6.286942, 14.845758], [7.239217, 6.966602, 13.11932], [6.774545, 0.50983, 16.572195], [8.506849, 2.208981, 14.845758], [6.140729, 2.888641, 13.11932], [5.971586, 11.724224, 16.572195], [7.70389, 13.423374, 14.845758], [5.337769, 14.103034, 13.11932], [4.873097, 7.646263, 16.572195], [6.605402, 9.345413, 14.845758], [4.239281, 10.025073, 13.11932], [3.774609, 3.568301, 16.572195], [5.506913, 5.267452, 14.845758], [3.140793, 5.947112, 13.11932], [2.97165, 14.782695, 16.572195], [4.408425, 1.18949, 14.845758], [2.042304, 1.86915, 13.11932], [1.873161, 10.704734, 16.572195], [3.605465, 12.403884, 14.845758], [1.239345, 13.083544, 13.11932], [0.774673, 6.626772, 16.572195], [2.506977, 8.325923, 14.845758], [15.436067, 9.005583, 13.11932], [14.971395, 2.548811, 16.572195], [1.408488, 4.247961, 14.845758], [14.337578, 4.927621, 13.11932], [14.168435, 13.763205, 16.572195], [0.31, 0.17, 14.845758], [13.23909, 0.84966, 13.11932]]}, "relaxed": {"symbols": ["Cu", "S", "S", "W", "S", "S", "Cu", "Cu", "S", "S", "W", "S", "S", "Cu", "Cu", "S", "S", "W", "S", "S", "Cu", "Cu", "S", "S", "W", "S", "S", "Cu", "Cu", "S", "S", "W", "S", "S", "Cu", "Cu", "S", "S", "W", "S", "S", "Cu", "Cu", "S", "S", "W", "S", "S", "Cu", "Cu", "S", "S", "W", "S", "S", "Cu", "I", "Cd", "I", "I", "Cd", "I", "I", "Cd", "I", "I", "Cd", "I", "I", "Cd", "I", "I", "Cd", "I", "I", "Cd", "I", "I", "Cd", "I", "I", "Cd", "I", "I", "Cd", "I", "I", "Cd", "I", "I", "Cd", "I", "I", "Cd", "I", "I", "Cd", "I", "I", "Cd", "I"], "cell": [[15.29521, 0.0, 0.0], [0.295529, 15.292355, 0.0], [0.0, 0.0, 23.570019]], "positions": [[1.980014, 5.824633, 8.297551], [1.870152, 7.680111, 6.933829], [3.920114, 5.778027, 9.533597], [15.387477, 7.735546, 8.286804], [3.953357, 9.61018, 9.487545], [6.016617, 7.691431, 6.964777], [2.05453, 9.61393, 8.172968], [5.91059, 9.578569, 8.285061], [5.894139, 11.543098, 7.077756], [7.756314, 9.448576, 9.662914], [4.022857, 11.489491, 8.291161], [7.855207, 13.546812, 9.738429], [9.763152, 11.530945, 7.14425], [5.950883, 13.420365, 8.445819], [2.135416, 13.397994, 8.348457], [1.823376, 0.061242, 7.127507], [4.005955, 13.240711, 9.678284], [-0.018976, 0.039251, 8.383504], [3.840699, 2.137644, 9.71071], [5.748644, 0.058519, 7.163732], [1.918888, 1.970053, 8.445011], [5.732519, 1.992336, 8.417631], [5.663899, 3.828209, 7.025935], [7.648491, 1.900822, 9.695126], [3.853585, 3.899787, 8.334239], [7.721991, 5.823065, 9.578033], [9.740463, 3.861626, 7.102375], [5.833091, 5.775898, 8.241142], [9.682306, 5.774679, 8.384583], [9.668419, 7.699121, 7.116747], [11.553046, 5.673123, 9.723595], [7.791044, 7.664941, 8.320502], [11.641488, 9.750625, 9.690328], [13.506662, 7.689053, 7.088383], [9.707794, 9.607356, 8.43806], [13.495716, 9.636519, 8.323311], [13.410481, 11.543781, 7.031367], [15.462035, 9.600083, 9.506839], [11.625345, 11.553046, 8.370825], [15.505987, 13.470617, 9.611773], [2.230222, 11.561229, 6.957786], [13.585491, 13.450198, 8.32844], [9.741067, 13.443227, 8.427982], [9.397841, 0.045636, 7.120609], [11.685389, 13.381335, 9.651256], [7.586891, 0.065329, 8.424992], [11.48649, 2.032122, 9.705714], [13.460523, 0.09049, 7.083658], [9.569764, 1.958039, 8.40643], [13.408879, 1.949731, 8.441711], [13.385312, 3.866719, 7.165246], [0.010086, 1.825756, 9.730413], [11.54169, 3.857145, 8.418807], [0.125274, 5.973034, 9.657661], [2.000026, 3.858233, 7.094059], [13.464978, 5.801122, 8.440949], [13.095319, 9.604353, 16.49978], [14.86447, 11.293165, 14.802392], [12.54455, 11.942693, 13.010676], [11.984054, 5.505819, 16.447154], [13.732094, 7.211698, 14.789248], [11.376283, 7.902963, 13.022071], [10.910725, 1.456632, 16.378705], [12.620409, 3.1319, 14.673854], [10.236149, 3.865713, 12.949227], [10.137684, 12.703777, 16.419727], [11.857819, 14.360657, 14.651032], [9.505717, 15.075354, 12.925458], [9.029821, 8.609286, 16.474805], [10.765428, 10.292763, 14.733192], [8.408134, 11.005643, 13.018077], [7.920731, 4.515978, 16.44688], [9.628522, 6.220516, 14.723921], [7.231861, 6.960737, 13.060565], [6.852191, 0.470919, 16.422107], [8.535651, 2.15572, 14.646617], [6.129846, 2.887507, 13.004744], [6.057617, 11.697, 16.497577], [7.780435, 13.3856, 14.699226], [5.408327, 14.069351, 13.033994], [4.924523, 7.584329, 16.550622], [6.661142, 9.309204, 14.80223], [4.286809, 9.974629, 13.122562], [3.811722, 3.493097, 16.503377], [5.530897, 5.224827, 14.793478], [3.130874, 5.900559, 13.11562], [3.025289, 14.730617, 16.49489], [4.450316, 1.142284, 14.750932], [2.074687, 1.794538, 13.046017], [1.916484, 10.644094, 16.556657], [3.678179, 12.353789, 14.817968], [1.341461, 12.970931, 13.073534], [0.779687, 6.526137, 16.544858], [2.548179, 8.260057, 14.877979], [15.494547, 8.890018, 13.111314], [14.977501, 2.452338, 16.458157], [1.423683, 4.167626, 14.801469], [14.352004, 4.823715, 13.02532], [14.202199, 13.700157, 16.452994], [0.353087, 0.083816, 14.74], [13.309585, 0.737026, 12.948803]]}}, "notes_on_the_results": {"warnings": ["One barrier is too near zero for this method to settle the type of alignment."]}, "run_times": ["relaxation in r²SCAN+rVV10, in our DFT code (101 atoms): 137 s on 16 vCPUs (AMD EPYC).", "single point in r²SCAN+rVV10, in our DFT code, 3 runs (45 to 101 atoms): 22 to 110 s each on 16 vCPUs (AMD EPYC)."]}